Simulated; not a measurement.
{"formula": "Bi", "space_group": "Pm-3m", "property": "vacancy", "of": {"defect": "Bi vacancy", "charge": 0}, "method": {"name": "r²SCAN+rVV10 supercell, relaxed in a fixed cell", "program": "dft", "known_error": "In 25 pure metals the vacancy's energy was 0.3 eV from the measured one on average and up to 1.1 eV off, and five vacancies other than O's in compounds with a gap were 0.2 to 1.1 eV too low; no alloy or metallic compound was checked, and of magnetic compounds only two oxides, whose O vacancies were 0.3 and 0.9 eV too high."}, "notes": ["Those differ slightly, which adds to the error of any difference between the runs, and can by itself fail a check.", "It is in an antiferromagnetic supercell of 64 atoms that repeats every 13.0 Å.", "Only the neutral defect was calculated, though in a crystal with a gap a charged one may cost less.", "The values leave out spin–orbit coupling.", "The remaining notes are on the crystal's structure and ground state.", "A measured crystal that otherwise matches it is reported with a distortion to a lower symmetry, which the calculated one lacks.", "The ground state leaves out spin–orbit coupling, which may narrow or close its gap.", "Without spin–orbit coupling, the gap in r²SCAN+rVV10 of a compound of Pb, Bi or Po can be far wider than the real one, as it is in PbTe and Bi₂Te₃.", "r²SCAN+rVV10 can choose the wrong magnetic order, or give one to a crystal that really has none."], "caution": "The crystal's structure or ground state is in some doubt; see the notes after the results.", "structure": {"cell": {"a": 3.241}, "sites": [["Bi", "1a", 0, 0, 0]], "relaxed_in": "r²SCAN+rVV10", "starting_structure": "a calculated one from the Materials Project"}, "values": {"formation_energy_with_its_atom_put_in_its_element_eV": 0.84, "the_same_with_no_atom_moved_eV": 1.0, "formation_energy_with_its_atom_put_in_this_form_of_it_eV": 0.89, "element_as": "rhombohedral Bi (space group R-3m)", "change_of_net_moment_muB": null}, "measured": ["Measured on Bi (rhombohedral, R-3m): vacancy formation energy 0.35 eV."], "ground_state": {"method": "r²SCAN+rVV10", "program": "dft", "energy_above_hull_meV_per_atom": 48, "magnetic_order": "antiferromagnetic"}, "notes_on_the_results": {"notes": ["A magnetic order or a slight distortion makes its Bi atoms unlike, and this is the cheapest that was calculated.", "Relaxing moves the nearest atoms: 6 Bi by 0.01 Å inwards on average.", "It has a net moment of 2.68 μB. This cell's electrons don't divide between the spins in whole numbers, as a lone defect's would, so its moment is unsure. The crystal's gap in r²SCAN+rVV10 is 0.06 eV, and the vacancy leaves no level deep in it, and no free electrons or holes.", "The final run's finer k-points raised the vacancy's energy by 0.17 eV, which is included. A learned potential (PET-OMat) finds the crystal itself ready to distort, which may be its own error, so DFT started from the undistorted crystal. Other minima weren't looked for, and one may be lower. Also relaxed: another Bi, at the same energy (its largest move is Bi's 0.16 Å).", "The remaining notes are on the crystal's structure and ground state.", "The crystal's relaxation began in space group P2_1/m with 4 atoms in the primitive cell, and ended within 0.03 Å of the higher symmetry of space group Pm-3m.", "Another structure of this formula, a measured one (COD 9009658) in space group R-3m, lies 48 meV per atom below the crystal."]}, "run_times": {"this_property": ["The learned potential PET-OMat, relaxations of a supercell with a vacancy (63 atoms, 2 defect positions): 34 s on 16 vCPUs (Intel Xeon).", "r²SCAN+rVV10 relaxation in a fixed cell, 4 runs (4 k-points, spin-polarised): from 87 s (63 atoms, 2 steps) to 1.9 min (63 atoms, 5 steps) on 16 vCPUs (AMD EPYC), summing to 6.7 min.", "r²SCAN+rVV10 single point, with its SCF unconverged (63 atoms, 4 k-points, spin-polarised): 25 min on 16 vCPUs (AMD EPYC).", "r²SCAN+rVV10 single point (63 atoms, 4 k-points, spin-polarised): 20 min on 32 vCPUs (AMD EPYC).", "r²SCAN+rVV10 single point (4 atoms, 64 k-points, spin-polarised): 9 s on 4 vCPUs (AMD EPYC).", "r²SCAN+rVV10 single point, 8 runs (spin-polarised): from 8 s (4 atoms, 384 k-points) to 6.6 min (63 atoms, 24 k-points) on 16 vCPUs (AMD EPYC), summing to 26 min.", "Together these used 26 vCPU-hours.", "Its runs, timed or not, include those on the perfect crystal, but not any shared ones behind its element's energy."]}}